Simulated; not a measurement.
{"formula": "Co3Al2Si3O12", "space_group": "Ia-3d", "property": "infrared spectrum", "method": {"name": "r²SCAN+U (U = 2.3 eV on Co), from the harmonic vibrations at Γ and the Born charges, with those charges from Berry phases, and with the electronic permittivity in HSE06", "program": "dft", "known_error": "In our tests of r²SCAN on 200 measured infrared and Raman lines of 41 crystals, half of the frequencies were within 1.6% and nine in ten within 7%, soft ones worst, but no intensity was compared with a measurement; none of those tests was on a magnet."}, "notes": ["In our tests HSE06's electronic permittivity was 5% below the measured one in MnO, and 7 to 25% below PBEsol+U's in four oxides.", "By symmetry, the optical modes are 3A1g + 8Eg + 14T2g, seen in Raman spectra alone; 17T1u, seen in infrared spectra alone; and 5A1u + 5A2g + 5A2u + 10Eu + 14T1g + 16T2u, seen in neither.", "Only a few kinds of bond are examined in naming a mode's motion, so it may also stretch others.", "The lines are at their harmonic, transverse frequencies. Stability away from Γ wasn't calculated. Intensities are areas, averaged over directions and for a mole of the formula as it's written. A relative one has the largest as 100, and is null where symmetry forbids the line. Only the main shares of the kinetic energy are given.", "The remaining notes are on the crystal's structure and ground state.", "In our tests on oxides, the gap in r²SCAN with a U missed measured ones by 0.5 eV on average, and was about as often too wide as too narrow.", "r²SCAN+U can choose the wrong magnetic order, or give one to a crystal that really has none."], "structure": {"cell": {"a": 11.456}, "sites": [["Co", "24c", 0.125, 0, 0.25], ["Al", "16a", 0, 0, 0], ["Si", "24d", 0.375, 0, 0.25], ["O", "96h", 0.0339, 0.0514, 0.6528]], "relaxed_in": "r²SCAN+U (U = 2.3 eV on Co)", "starting_structure": "a measured one from the Crystallography Open Database"}, "values": {"infrared_active_lines": 17, "strongest_line_cm-1": 873, "its_intensity_km_per_mol": 3736, "total_intensity_km_per_mol": 14992, "highest_polar_longitudinal_frequency_cm-1": 1036, "lines": [{"frequency_cm-1": 85, "symmetry": "T1u", "relative_intensity": 11, "raman_active": false, "kinetic_energy": "Co 83%"}, {"frequency_cm-1": 87, "symmetry": "T2g", "relative_intensity": null, "raman_active": true, "kinetic_energy": "Co 95%"}, {"frequency_cm-1": 92, "symmetry": "T2u", "relative_intensity": null, "raman_active": false, "kinetic_energy": "Co 97%"}, {"frequency_cm-1": 100, "symmetry": "T1g", "relative_intensity": null, "raman_active": false, "kinetic_energy": "Co 98%"}, {"frequency_cm-1": 109, "symmetry": "T1u", "relative_intensity": 10, "raman_active": false, "kinetic_energy": "Co 83%"}, {"frequency_cm-1": 112, "symmetry": "T1g", "relative_intensity": null, "raman_active": false, "kinetic_energy": "Co 97%"}, {"frequency_cm-1": 134, "symmetry": "T2u", "relative_intensity": null, "raman_active": false, "kinetic_energy": "Co 93%"}, {"frequency_cm-1": 141, "symmetry": "A2u", "relative_intensity": null, "raman_active": false, "kinetic_energy": "O 48%, Co 38%"}, {"frequency_cm-1": 149, "symmetry": "T1u", "relative_intensity": 1, "raman_active": false, "kinetic_energy": "O 59%, Si 21%", "motion": "shifts SiO₄ groups"}, {"frequency_cm-1": 151, "symmetry": "T2g", "relative_intensity": null, "raman_active": true, "kinetic_energy": "Co 87%"}, {"frequency_cm-1": 159, "symmetry": "Eg", "relative_intensity": null, "raman_active": true, "kinetic_energy": "Co 79%"}, {"frequency_cm-1": 167, "symmetry": "A2g", "relative_intensity": null, "raman_active": false, "kinetic_energy": "Co 87%"}, {"frequency_cm-1": 183, "symmetry": "T1u", "relative_intensity": 12, "raman_active": false, "kinetic_energy": "Co 61%, O 24%"}, {"frequency_cm-1": 185, "symmetry": "T1g", "relative_intensity": null, "raman_active": false, "kinetic_energy": "O 70%, Si 20%", "motion": "shifts SiO₄ groups"}, {"frequency_cm-1": 188, "symmetry": "T2g", "relative_intensity": null, "raman_active": true, "kinetic_energy": "O 72%, Si 20%", "motion": "shifts SiO₄ groups"}, {"frequency_cm-1": 206, "symmetry": "Eu", "relative_intensity": null, "raman_active": false, "kinetic_energy": "Co 84%"}, {"frequency_cm-1": 216, "symmetry": "Eu", "relative_intensity": null, "raman_active": false, "kinetic_energy": "O 52%, Si 23%, Al 15%", "motion": "shifts SiO₄ groups"}, {"frequency_cm-1": 216, "symmetry": "T2g", "relative_intensity": null, "raman_active": true, "kinetic_energy": "O 77%"}, {"frequency_cm-1": 218, "symmetry": "T2u", "relative_intensity": null, "raman_active": false, "kinetic_energy": "O 50%, Si 26%, Al 23%"}, {"frequency_cm-1": 221, "symmetry": "T1g", "relative_intensity": null, "raman_active": false, "kinetic_energy": "Co 87%"}, {"frequency_cm-1": 226, "symmetry": "A2u", "relative_intensity": null, "raman_active": false, "kinetic_energy": "Co 60%, O 38%"}, {"frequency_cm-1": 231, "symmetry": "T1u", "relative_intensity": 5, "raman_active": false, "kinetic_energy": "O 70%"}, {"frequency_cm-1": 262, "symmetry": "T2u", "relative_intensity": null, "raman_active": false, "kinetic_energy": "O 77%, Si 18%"}, {"frequency_cm-1": 267, "symmetry": "T1g", "relative_intensity": null, "raman_active": false, "kinetic_energy": "O 90%", "motion": "turns SiO₄ groups"}, {"frequency_cm-1": 273, "symmetry": "T2u", "relative_intensity": null, "raman_active": false, "kinetic_energy": "O 64%, Al 27%", "motion": "turns SiO₄ groups"}, {"frequency_cm-1": 287, "symmetry": "T1g", "relative_intensity": null, "raman_active": false, "kinetic_energy": "O 70%, Si 30%", "motion": "shifts SiO₄ groups"}, {"frequency_cm-1": 298, "symmetry": "T1u", "relative_intensity": 15, "raman_active": false, "kinetic_energy": "O 56%, Si 26%", "motion": "shifts SiO₄ groups"}, {"frequency_cm-1": 298, "symmetry": "A2g", "relative_intensity": null, "raman_active": false, "kinetic_energy": "O 80%", "motion": "shifts SiO₄ groups"}, {"frequency_cm-1": 298, "symmetry": "Eg", "relative_intensity": null, "raman_active": true, "kinetic_energy": "O 65%, Si 18%, Co 17%", "motion": "shifts SiO₄ groups"}, {"frequency_cm-1": 312, "symmetry": "Eg", "relative_intensity": null, "raman_active": true, "kinetic_energy": "O 100%", "motion": "turns SiO₄ groups"}, {"frequency_cm-1": 315, "symmetry": "A1u", "relative_intensity": null, "raman_active": false, "kinetic_energy": "O 53%, Al 44%"}, {"frequency_cm-1": 322, "symmetry": "T2g", "relative_intensity": null, "raman_active": true, "kinetic_energy": "O 66%, Si 34%", "motion": "shifts SiO₄ groups"}, {"frequency_cm-1": 330, "symmetry": "T2u", "relative_intensity": null, "raman_active": false, "kinetic_energy": "O 55%, Al 28%, Si 16%"}, {"frequency_cm-1": 335, "symmetry": "T1u", "relative_intensity": 9, "raman_active": false, "kinetic_energy": "O 79%", "motion": "turns SiO₄ groups"}, {"frequency_cm-1": 341, "symmetry": "T1g", "relative_intensity": null, "raman_active": false, "kinetic_energy": "O 83%, Si 17%", "motion": "turns SiO₄ groups"}, {"frequency_cm-1": 344, "symmetry": "T2u", "relative_intensity": null, "raman_active": false, "kinetic_energy": "O 66%, Al 23%"}, {"frequency_cm-1": 349, "symmetry": "T2g", "relative_intensity": null, "raman_active": true, "kinetic_energy": "O 91%", "motion": "turns SiO₄ groups"}, {"frequency_cm-1": 349, "symmetry": "Eu", "relative_intensity": null, "raman_active": false, "kinetic_energy": "O 67%, Al 31%"}, {"frequency_cm-1": 371, "symmetry": "A1g", "relative_intensity": null, "raman_active": true, "kinetic_energy": "O 100%", "motion": "turns SiO₄ groups"}, {"frequency_cm-1": 371, "symmetry": "Eu", "relative_intensity": null, "raman_active": false, "kinetic_energy": "O 77%, Al 17%", "motion": "bends SiO₄ groups"}, {"frequency_cm-1": 373, "symmetry": "A1u", "relative_intensity": null, "raman_active": false, "kinetic_energy": "O 45%, Si 42%", "motion": "shifts SiO₄ groups"}, {"frequency_cm-1": 373, "symmetry": "T2g", "relative_intensity": null, "raman_active": true, "kinetic_energy": "O 63%, Si 37%", "motion": "shifts SiO₄ groups"}, {"frequency_cm-1": 373, "symmetry": "T1u", "relative_intensity": 31, "raman_active": false, "kinetic_energy": "O 54%, Al 37%"}, {"frequency_cm-1": 375, "symmetry": "Eg", "relative_intensity": null, "raman_active": true, "kinetic_energy": "O 97%", "motion": "bends SiO₄ groups"}, {"frequency_cm-1": 377, "symmetry": "T1g", "relative_intensity": null, "raman_active": false, "kinetic_energy": "O 91%", "motion": "turns SiO₄ groups"}, {"frequency_cm-1": 385, "symmetry": "A2u", "relative_intensity": null, "raman_active": false, "kinetic_energy": "O 94%", "motion": "bends SiO₄ groups"}, {"frequency_cm-1": 406, "symmetry": "T2u", "relative_intensity": null, "raman_active": false, "kinetic_energy": "O 66%, Al 23%"}, {"frequency_cm-1": 414, "symmetry": "T1u", "relative_intensity": 0, "raman_active": false, "kinetic_energy": "O 42%, Al 41%, Si 16%"}, {"frequency_cm-1": 423, "symmetry": "Eu", "relative_intensity": null, "raman_active": false, "kinetic_energy": "Al 50%, O 49%"}, {"frequency_cm-1": 425, "symmetry": "A2g", "relative_intensity": null, "raman_active": false, "kinetic_energy": "O 85%", "motion": "bends SiO₄ groups"}, {"frequency_cm-1": 446, "symmetry": "T2u", "relative_intensity": null, "raman_active": false, "kinetic_energy": "O 58%, Al 37%"}, {"frequency_cm-1": 448, "symmetry": "T1u", "relative_intensity": 70, "raman_active": false, "kinetic_energy": "Al 61%, O 35%"}, {"frequency_cm-1": 455, "symmetry": "T1g", "relative_intensity": null, "raman_active": false, "kinetic_energy": "O 94%", "motion": "bends SiO₄ groups"}, {"frequency_cm-1": 464, "symmetry": "A1u", "relative_intensity": null, "raman_active": false, "kinetic_energy": "O 79%, Al 15%", "motion": "bends SiO₄ groups"}, {"frequency_cm-1": 466, "symmetry": "T1u", "relative_intensity": 29, "raman_active": false, "kinetic_energy": "O 89%", "motion": "bends SiO₄ groups"}, {"frequency_cm-1": 484, "symmetry": "T2g", "relative_intensity": null, "raman_active": true, "kinetic_energy": "O 87%", "motion": "bends SiO₄ groups"}, {"frequency_cm-1": 486, "symmetry": "Eu", "relative_intensity": null, "raman_active": false, "kinetic_energy": "O 60%, Al 35%", "motion": "stretches Al–O"}, {"frequency_cm-1": 487, "symmetry": "A2u", "relative_intensity": null, "raman_active": false, "kinetic_energy": "Al 77%, O 22%", "motion": "stretches Al–O"}, {"frequency_cm-1": 489, "symmetry": "T2u", "relative_intensity": null, "raman_active": false, "kinetic_energy": "O 67%, Al 31%"}, {"frequency_cm-1": 497, "symmetry": "T1g", "relative_intensity": null, "raman_active": false, "kinetic_energy": "O 72%, Si 28%", "motion": "bends SiO₄ groups"}, {"frequency_cm-1": 500, "symmetry": "T2g", "relative_intensity": null, "raman_active": true, "kinetic_energy": "O 76%, Si 24%", "motion": "bends SiO₄ groups"}, {"frequency_cm-1": 513, "symmetry": "T2u", "relative_intensity": null, "raman_active": false, "kinetic_energy": "O 47%, Al 44%", "motion": "stretches Al–O"}, {"frequency_cm-1": 523, "symmetry": "Eg", "relative_intensity": null, "raman_active": true, "kinetic_energy": "O 98%", "motion": "bends SiO₄ groups"}, {"frequency_cm-1": 533, "symmetry": "T1u", "relative_intensity": 3, "raman_active": false, "kinetic_energy": "O 43%, Al 35%, Si 22%", "motion": "stretches Al–O"}, {"frequency_cm-1": 545, "symmetry": "Eu", "relative_intensity": null, "raman_active": false, "kinetic_energy": "O 80%, Al 16%", "motion": "bends SiO₄ groups"}, {"frequency_cm-1": 552, "symmetry": "A1g", "relative_intensity": null, "raman_active": true, "kinetic_energy": "O 100%", "motion": "bends SiO₄ groups"}, {"frequency_cm-1": 555, "symmetry": "A2g", "relative_intensity": null, "raman_active": false, "kinetic_energy": "O 64%, Si 36%", "motion": "bends SiO₄ groups"}, {"frequency_cm-1": 557, "symmetry": "T1g", "relative_intensity": null, "raman_active": false, "kinetic_energy": "O 89%", "motion": "bends SiO₄ groups"}, {"frequency_cm-1": 573, "symmetry": "T1u", "relative_intensity": 21, "raman_active": false, "kinetic_energy": "O 45%, Al 37%, Si 17%", "motion": "stretches Al–O"}, {"frequency_cm-1": 584, "symmetry": "Eg", "relative_intensity": null, "raman_active": true, "kinetic_energy": "O 73%, Si 25%", "motion": "bends SiO₄ groups"}, {"frequency_cm-1": 586, "symmetry": "T2g", "relative_intensity": null, "raman_active": true, "kinetic_energy": "O 90%", "motion": "bends SiO₄ groups"}, {"frequency_cm-1": 620, "symmetry": "T2u", "relative_intensity": null, "raman_active": false, "kinetic_energy": "O 66%, Al 20%", "motion": "bends SiO₄ groups"}, {"frequency_cm-1": 626, "symmetry": "T2g", "relative_intensity": null, "raman_active": true, "kinetic_energy": "O 80%, Si 19%", "motion": "bends SiO₄ groups"}, {"frequency_cm-1": 629, "symmetry": "T2u", "relative_intensity": null, "raman_active": false, "kinetic_energy": "O 64%, Al 29%", "motion": "bends SiO₄ groups"}, {"frequency_cm-1": 631, "symmetry": "T1u", "relative_intensity": 1, "raman_active": false, "kinetic_energy": "O 58%, Si 22%, Al 18%", "motion": "bends SiO₄ groups"}, {"frequency_cm-1": 632, "symmetry": "Eu", "relative_intensity": null, "raman_active": false, "kinetic_energy": "O 58%, Al 21%, Si 20%", "motion": "bends SiO₄ groups"}, {"frequency_cm-1": 694, "symmetry": "A1u", "relative_intensity": null, "raman_active": false, "kinetic_energy": "O 65%, Al 26%", "motion": "bends SiO₄ groups"}, {"frequency_cm-1": 857, "symmetry": "T1g", "relative_intensity": null, "raman_active": false, "kinetic_energy": "O 64%, Si 36%", "motion": "stretches Si–O antisymmetrically"}, {"frequency_cm-1": 859, "symmetry": "Eg", "relative_intensity": null, "raman_active": true, "kinetic_energy": "O 100%", "motion": "stretches Si–O symmetrically"}, {"frequency_cm-1": 870, "symmetry": "T2u", "relative_intensity": null, "raman_active": false, "kinetic_energy": "O 79%, Si 19%", "motion": "stretches Si–O"}, {"frequency_cm-1": 871, "symmetry": "T2g", "relative_intensity": null, "raman_active": true, "kinetic_energy": "O 59%, Si 41%", "motion": "stretches Si–O antisymmetrically"}, {"frequency_cm-1": 873, "symmetry": "T1u", "relative_intensity": 100, "raman_active": false, "kinetic_energy": "O 61%, Si 39%", "motion": "stretches Si–O antisymmetrically"}, {"frequency_cm-1": 876, "symmetry": "T1g", "relative_intensity": null, "raman_active": false, "kinetic_energy": "O 92%", "motion": "stretches Si–O"}, {"frequency_cm-1": 894, "symmetry": "Eu", "relative_intensity": null, "raman_active": false, "kinetic_energy": "O 93%", "motion": "stretches Si–O symmetrically"}, {"frequency_cm-1": 898, "symmetry": "T1u", "relative_intensity": 35, "raman_active": false, "kinetic_energy": "O 63%, Si 37%", "motion": "stretches Si–O antisymmetrically"}, {"frequency_cm-1": 900, "symmetry": "T2g", "relative_intensity": null, "raman_active": true, "kinetic_energy": "O 59%, Si 41%", "motion": "stretches Si–O antisymmetrically"}, {"frequency_cm-1": 903, "symmetry": "A2u", "relative_intensity": null, "raman_active": false, "kinetic_energy": "O 98%", "motion": "stretches Si–O symmetrically"}, {"frequency_cm-1": 909, "symmetry": "T2u", "relative_intensity": null, "raman_active": false, "kinetic_energy": "O 67%, Si 29%", "motion": "stretches Si–O"}, {"frequency_cm-1": 916, "symmetry": "A1g", "relative_intensity": null, "raman_active": true, "kinetic_energy": "O 100%", "motion": "stretches Si–O symmetrically"}, {"frequency_cm-1": 933, "symmetry": "Eu", "relative_intensity": null, "raman_active": false, "kinetic_energy": "O 58%, Si 42%", "motion": "stretches Si–O antisymmetrically"}, {"frequency_cm-1": 935, "symmetry": "Eg", "relative_intensity": null, "raman_active": true, "kinetic_energy": "O 56%, Si 43%", "motion": "stretches Si–O antisymmetrically"}, {"frequency_cm-1": 940, "symmetry": "T2u", "relative_intensity": null, "raman_active": false, "kinetic_energy": "O 70%, Si 29%", "motion": "stretches Si–O antisymmetrically"}, {"frequency_cm-1": 954, "symmetry": "T1g", "relative_intensity": null, "raman_active": false, "kinetic_energy": "O 70%, Si 30%", "motion": "stretches Si–O antisymmetrically"}, {"frequency_cm-1": 960, "symmetry": "T1u", "relative_intensity": 49, "raman_active": false, "kinetic_energy": "O 62%, Si 37%", "motion": "stretches Si–O antisymmetrically"}, {"frequency_cm-1": 1011, "symmetry": "A2g", "relative_intensity": null, "raman_active": false, "kinetic_energy": "O 66%, Si 34%", "motion": "stretches Si–O antisymmetrically"}, {"frequency_cm-1": 1039, "symmetry": "T2g", "relative_intensity": null, "raman_active": true, "kinetic_energy": "O 62%, Si 37%", "motion": "stretches Si–O antisymmetrically"}, {"frequency_cm-1": 1039, "symmetry": "A1u", "relative_intensity": null, "raman_active": false, "kinetic_energy": "O 58%, Si 41%", "motion": "stretches Si–O antisymmetrically"}]}, "ground_state": {"method": "r²SCAN+U", "program": "dft", "energy_above_hull_meV_per_atom": 13, "magnetic_order": "antiferromagnetic"}, "notes_on_the_results": {"notes": ["The Born charges, as means over directions and each element's atoms, are 2.49 for Co, 3.12 for Al, 3.25 for Si and −1.96 for O. A flat surface's strongest phonon polariton, at which the permittivity is −1, lies at 1009 cm⁻¹, and most of its motion is that of lines of higher frequency than the one at 873 cm⁻¹."]}, "run_times": {"this_property": ["r²SCAN+U finite-difference Γ-point phonons with their ground state (80 atoms, 3×3×3 k-mesh, spin-polarised): 61 s on one H100 GPU.", "r²SCAN+U single point with Berry-phase polarisation, 10 runs (80 atoms, 3×3×3 k-mesh, spin-polarised): 33 s to 1.9 min each on 16 vCPUs, summing to 15 min.", "r²SCAN+U single point with Berry-phase polarisation, 2 runs (80 atoms, 3×3×3 k-mesh, spin-polarised): 4.0 to 4.8 min each on 4 vCPUs (Intel Xeon 6975P-C).", "HSE06 single point (80 atoms, 2×2×2 k-mesh, spin-polarised): 14 min on 16 vCPUs (AMD EPYC).", "HSE06 DFPT permittivity and Born charges with their ground state (80 atoms, 2×2×2 k-mesh, further k-points of its own for the field's response, spin-polarised): 9.8 min on 32 vCPUs (AMD EPYC).", "Together these used 14 vCPU-hours and 61 s of an H100."]}}